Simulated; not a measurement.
{"formula": "C12H19N3O5", "space_group": "C2", "property": "Bader charges", "method": {"name": "r²SCAN+rVV10, with Bader's analysis of the density", "program": "our DFT code", "known_error": "In our tests on over 100 crystals, our DFT code's and VASP's mean charges of an element differed by 0.01 e in the median, and by about 0.3 e at most, in perchlorates, where our DFT code's match a calculation with all the electrons."}, "notes": ["Sites are numbered by element in the order of the structure's list, and are given only where an element's atoms differ by 0.05 e or more.", "A Bader charge is not an oxidation state: in a salt it's usually smaller, and in an alloy it also counts how the atoms share the space.", "Our own script averages the atoms' charges, and gives any maximum of the density on a bond between two like atoms of a non-metal or metalloid to those atoms.", "The remaining notes are on the crystal's structure and ground state.", "In a crystal of molecules, the gap in r²SCAN+rVV10 was typically 35 to 45% narrower than by G₀W₀ in our tests."], "structure": {"cell": {"a": 16.504, "b": 7.653, "c": 11.967, "beta": 120.1}, "sites": [["C", "4c", 0.0407, 0.0104, 0.2097], ["C", "4c", 0.0587, 1, 0.8137], ["C", "4c", 0.1054, 0.4764, 0.8415], ["C", "4c", 0.1306, 0.467, 0.547], ["C", "4c", 0.1292, 0.982, 0.9574], ["C", "4c", 0.1465, 0.4647, 0.0575], ["C", "4c", 0.1481, 0.7926, 0.5192], ["C", "4c", 0.1784, 0.3474, 0.6656], ["C", "4c", 0.1922, 0.6297, 0.5953], ["C", "4c", 0.2263, 0.4785, 0.7783], ["C", "4c", 0.2302, 0.9768, 0.9927], ["C", "4c", 0.2433, 0.4738, 0.0979], ["H", "4c", 0.0475, 0.1178, 0.1545], ["H", "4c", 0.0606, 0.8887, 0.1818], ["H", "4c", 0.05, 0.4564, 0.1188], ["H", "4c", 0.0608, 0.501, 0.528], ["H", "4c", 0.0638, 0.4198, 0.3625], ["H", "4c", 0.065, 0.8889, 0.7608], ["H", "4c", 0.0908, 0.0338, 0.3115], ["H", "4c", 0.0741, 0.1182, 0.7763], ["H", "4c", 0.0894, 0.8321, 0.5317], ["H", "4c", 0.1129, 0.8628, 0.9934], ["H", "4c", 0.1191, 0.0907, 0.009], ["H", "4c", 0.1218, 0.7654, 0.4167], ["H", "4c", 0.1288, 0.2614, 0.6736], ["H", "4c", 0.1696, 0.4523, 0.2391], ["H", "4c", 0.1994, 0.9486, 0.176], ["H", "4c", 0.2056, 0.9714, 0.8005], ["H", "4c", 0.2244, 0.1483, 0.6115], ["H", "4c", 0.2327, 0.4022, 0.447], ["H", "4c", 0.2583, 0.6046, 0.5964], ["O", "4c", 0.0472, 0.4838, 0.7241], ["O", "4c", 0.126, 0.3898, 0.4368], ["O", "4c", 0.2098, 0.6495, 0.7243], ["O", "4c", 0.2129, 0.9336, 0.5622], ["O", "4c", 0.2516, 0.2519, 0.6655], ["N", "4c", 0.0804, 0.4684, 0.9322], ["N", "4c", 0.1195, 0.451, 0.1448], ["N", "4c", 0.2012, 0.4736, 0.8783]], "relaxed_in": "r²SCAN+rVV10", "starting_structure": "a measured one from the Crystallography Open Database"}, "values": {"mean_charges_e": {"C": 0.54, "H": 0.18, "O": -1.19, "N": -1.31}, "charges_of_unlike_sites_e": {"C1": -0.02, "C2": 0.04, "C3": 1.9, "C4": 0.54, "C5": 0.02, "C6": 1.17, "C7": 0.52, "C8": 0.56, "C9": 0.48, "C10": 0.87, "C11": 0.39, "C12": 0.04, "H1": 0.01, "H2": 0.01, "H3": 0.51, "H4": 0.05, "H5": 0.65, "H6": 0.01, "H7": 0.03, "H8": 0.0, "H9": 0.03, "H10": 0.04, "H11": 0.04, "H12": 0.05, "H13": 0.04, "H14": 0.47, "H15": 0.07, "H16": 0.09, "H17": 0.63, "H18": 0.63, "H19": 0.03, "O1": -1.27, "O2": -1.21, "O3": -1.09, "O4": -1.21, "O5": -1.19, "N1": -1.33, "N2": -1.32, "N3": -1.27}, "mean_basin_volumes_Å3": {"C": 7.4, "H": 5.4, "O": 15.6, "N": 15.1}}, "ground_state": {"method": "r²SCAN+rVV10", "program": "our DFT code", "energy_above_hull_meV_per_atom": 173, "magnetic_order": "none"}, "notes_on_the_results": {"notes": ["The basins leave out 4% of the cell, where the density is under 0.001 electrons per bohr³.", "The remaining notes are on the crystal's structure and ground state.", "Its volume ends 5% smaller than in the measured structure from which it began. The calculation leaves out thermal and zero-point expansion."]}, "run_times": {"this_property": ["Our DFT code, r²SCAN+rVV10 single point with Bader charges (78 atoms, 60 k-points): 36 s on 16 vCPUs (AMD EPYC)."]}}